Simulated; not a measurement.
{"formula": "RbFeMo2O8", "space_group": "P-3m1", "property": "relaxed structure and ground state", "method": {"name": "BEEF-vdW", "program": "VASP 6.6.1", "in_general": "The crystal is relaxed with density functional theory in VASP, a plane-wave PAW code, using BEEF-vdW, a nonlocal van der Waals functional that was trained on molecules, solids and surfaces, with spin. DFT starts from a learned potential's guess (PET-MAD or PET-OMat) where that lies near the starting structure, and from the starting structure too where the guess goes far. A few collinear magnetic orders are tried wherever a moment survives, and the relaxation keeps the starting symmetry unless such an order lowers it. All this is at 0 K, for perfectly ordered crystals, without zero-point energy, spin–orbit coupling or a Hubbard U. VASP gives the energies, forces and stresses, and our own optimiser moves the atoms and the cell, with the stress corrected for the finite cutoff."}, "caution": "Some of these results are doubtful; see the notes after them.", "values": {"volume_Å3_per_atom": 18.92, "density_g_per_cm3": 3.37, "formation_energy_eV_per_atom": -1.937, "band_gap_eV": 1.37, "least_direct_gap_eV": 1.4, "magnetic_order": "antiferromagnetic", "net_spin_moment_μB_per_formula_unit": 0.0, "largest_atomic_spin_moment_μB": 3.84}, "structure": {"cell": {"a": 5.774, "c": 7.863}, "sites": [["Rb", "1a", 0, 0, 0], ["Fe", "1b", 0, 0, 0.5], ["Mo", "2d", "1/3", "2/3", 0.2774], ["O", "2d", "1/3", "2/3", 0.0567], ["O", "6i", 0.1629, 0.8371, 0.3478]], "relaxed_in": "BEEF-vdW", "starting_structure": "a calculated one from the Materials Project", "before_relaxation": {"space_group": "P-3m1", "cell": {"a": 5.788, "c": 7.877}, "sites": [["Rb", "1a", 0, 0, 0], ["Fe", "1b", 0, 0, 0.5], ["Mo", "2d", "1/3", "2/3", 0.2791], ["O", "2d", "1/3", "2/3", 0.0568], ["O", "6i", 0.1614, 0.8386, 0.3486]]}}, "notes_on_the_results": {"notes": ["Relaxed RbFeMo₂O₈: space group P-3m1, 12 atoms in the primitive cell, 18.92 Å³ per atom, 3.37 g/cm³", "Neighbours: Rb has 12 O (6 at 3.18 and 6 at 3.36 Å). Fe has 6 O at 2.02 Å [FeO₆ octahedron]. Mo has 4 O (1 at 1.74 and 3 at 1.79 Å) [MoO₄ tetrahedron]. O1 has 1 Mo at 1.74 Å and 3 Rb at 3.36 Å. O2 has 1 Mo at 1.79 Å, 1 Fe at 2.02 Å (Mo–O–Fe 162°) and 1 Rb at 3.18 Å. The shortest Fe–Mo distance is 3.77 Å, Rb–Fe 3.93 Å and Rb–Mo 3.98 Å.", "Formation energy: −1.937 eV per atom, from bcc Rb (space group Im-3m), ferromagnetic bcc Fe (space group Im-3m), bcc Mo (space group Im-3m) and O₂ molecules.", "Magnetism: antiferromagnetic, with no net moment. Spins are opposed in 2/3 of the Fe–Fe pairs at 5.77 Å and in none at 7.86 Å. The spins form alternating (100) layers, 5.0 Å apart. The moments within atomic spheres, whose radii are about 0.4 of each atom's shortest bond and so grow with it, are Fe ±3.84, O2 ±0.08 μB.", "This is the lowest state found from 22 collinear starts. On one structure close to the final one, rougher runs with fewer k-points give the states these energies in meV per Fe, by the share of Fe–Fe pairs that are opposed: 2/3 at 5.77 Å and all at 7.86 Å, −9.6; this order (2/3 at 5.77 Å and none at 7.86 Å), −6.2; none at 5.77 Å and all at 7.86 Å, −1.1; parallel, 0. With each relaxed and with the full k-points, this state lies 7.0 meV per Fe below parallel spins. The order that is lowest in the list has no final run to set against this one, so the pattern of the opposed spins is in doubt.", "Band gap (BEEF-vdW): 1.37 eV, indirect. The least direct gap is 1.40 eV. That is in the zone of the magnetic cell, which is twice as large as the crystal's primitive cell and folds its bands."], "on_the_method": {"caveats": ["The order that is lowest in the list has no final run to set against this one, so the pattern of the opposed spins is in doubt."]}}, "run_times": {"this_calculation": ["VASP, BEEF-vdW single point, 15 runs (12 atoms): from 68 s (36 k-points, spin-polarised, light settings) to 16 min (100 k-points, spin-polarised) on 16 vCPUs, summing to 47 min.", "VASP, BEEF-vdW single point, 17 runs (24 atoms, spin-polarised): from 2.7 min (36 k-points, light settings) to 28 min (72 k-points, light settings) on 32 vCPUs, summing to 3.5 h.", "The learned potential PET-OMat, finite-difference Hessian to precondition DFT's relaxation, 12 runs: from 7 s (12 atoms) to 19 s (24 atoms) on 4 vCPUs, summing to 2.5 min.", "VASP, BEEF-vdW relaxation, 6 runs (12 atoms, spin-polarised): from 7.1 min (48 k-points, 6 steps) to 29 min (48 k-points, 5 steps) on 16 vCPUs, summing to 87 min.", "VASP, BEEF-vdW relaxation, 8 runs (24 atoms, spin-polarised): from 13 min (12 k-points, 7 steps) to 88 min (24 k-points, 16 steps) on 32 vCPUs, summing to 5.7 h.", "VASP, BEEF-vdW single point with band energies (24 atoms, 48 k-points, bands at 109 k-points, spin-polarised): 50 min on 32 vCPUs (AMD EPYC).", "Together these used 355 vCPU-hours."]}}